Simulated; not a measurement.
{"series": "Re on Mo in 2H-MoS₂", "what_changes": "the dopant's concentration, and with it the shape of its ordered array", "about": "These values are gathered from the members' own records, and the series may have further members that aren't given here. A pair of members is compared in the methods that have both. The methods disagree on it if two put it in opposite orders, each by more than any stated margin, and it's otherwise too close to tell if one is within that margin. Signs are counted likewise. A percentage is null where the mean size is within the margin. Agreement between methods doesn't show that they're right.", "quantities": [{"quantity": "free electrons for each dopant, with holes negative", "methods_and_checks": ["Plane-wave PAW calculations in VASP 6.6.1 (our patched build) of ordered supercells with the undoped lattice, on r²SCAN's structures (with rVV10 in a layered host), with no spin–orbit coupling. Our own script unfolds their bands onto the host's."], "members": [{"member": "2% of the Mo sites (3.7×10²⁰ cm⁻³)", "note": "In LAK it has a moment. In TASK and LAK its carriers are neither clearly free nor clearly bound. In TASK and LAK a band edge isn't well defined. In TASK the undoped host has a valley further into the gap than the edge that is followed.", "r²SCAN": 1.0}, {"member": "3.12% of the Mo sites (5.8×10²⁰ cm⁻³)", "note": "In LAK it has a moment. In TASK the undoped host has a valley further into the gap than the edge that is followed. In TASK and LAK it mixes so much with the band that its mass is rough.", "r²SCAN": 1.0, "TASK": 1.0, "LAK": 1.0}, {"member": "4.17% of the Mo sites (7.7×10²⁰ cm⁻³)", "note": "In TASK the undoped host has a valley further into the gap than the edge that is followed.", "HSE06": 1.0, "r²SCAN": 1.0, "TASK": 1.0, "LAK": 1.0}, {"member": "12.5% of the Mo sites (2.3×10²¹ cm⁻³)", "note": "In LAK it has a moment. In TASK the undoped host has a valley further into the gap than the edge that is followed.", "HSE06": 1.0, "r²SCAN": 1.0, "TASK": 1.0, "LAK": 1.0}], "agreement": {"margin": 0.15, "all methods": {"on_each_member's_sign": {"agree": 3, "disagree": 0}, "on_each_pair's_order": {"agree": 0, "disagree": 0, "too_close_to_tell": 3}}, "TASK against r²SCAN": {"on_each_member's_sign": {"agree": 3, "disagree": 0}, "on_each_pair's_order": {"agree": 0, "disagree": 0, "too_close_to_tell": 3}, "mean_difference": 0.0, "mean_absolute_difference_as_percent_of_the_mean_size": 0.0, "mean_absolute_difference_in_changes_between_members_as_percent_of_their_mean_size": null}, "LAK against r²SCAN": {"on_each_member's_sign": {"agree": 3, "disagree": 0}, "on_each_pair's_order": {"agree": 0, "disagree": 0, "too_close_to_tell": 3}, "mean_difference": 0.0, "mean_absolute_difference_as_percent_of_the_mean_size": 0.0, "mean_absolute_difference_in_changes_between_members_as_percent_of_their_mean_size": null}, "HSE06 against r²SCAN": {"on_each_member's_sign": {"agree": 2, "disagree": 0}, "on_each_pair's_order": {"agree": 0, "disagree": 0, "too_close_to_tell": 1}, "mean_difference": 0.0, "mean_absolute_difference_as_percent_of_the_mean_size": 0.0, "mean_absolute_difference_in_changes_between_members_as_percent_of_their_mean_size": null}}}, {"quantity": "the change in the gap between the host's band edges, at the undoped lattice, in eV", "methods_and_checks": ["Plane-wave PAW calculations in VASP 6.6.1 (our patched build) of ordered supercells with the undoped lattice, on r²SCAN's structures (with rVV10 in a layered host), with no spin–orbit coupling. Our own script unfolds their bands onto the host's. None of these functionals has the carriers' dynamical screening, which narrows a real doped crystal's gap, and only the hybrid has part of their exchange. The gap's narrowing by carriers missed our check: for Si in β-Ga₂O₃ and Zn in GaAs, HSE06 gave only about 12% of that inferred from measurements, and the meta-GGAs about 5%. It missed our check on the differences between one host's dopants. The array's shape matters. For 147 dopants in two shapes of cell, scaled to one concentration, r²SCAN's change of gap differed by a median of 0.012 eV (28% of it), and for one in ten by over 0.04 eV, or more than its own size. The edges are the host's own, at Γ and at 0.53 of the way from Γ to K, and each is the mean of any states that the dopant splits, at one k-point of the cell. Its own states, a split-off one or another valley may lie further into the gap."], "members": [{"member": "2% of the Mo sites (3.7×10²⁰ cm⁻³)", "note": "In LAK it has a moment. In TASK and LAK its carriers are neither clearly free nor clearly bound. In TASK and LAK a band edge isn't well defined. In TASK the undoped host has a valley further into the gap than the edge that is followed.", "r²SCAN": -0.013}, {"member": "3.12% of the Mo sites (5.8×10²⁰ cm⁻³)", "note": "In LAK it has a moment. In TASK the undoped host has a valley further into the gap than the edge that is followed. In TASK and LAK it mixes so much with the band that its mass is rough.", "r²SCAN": -0.005, "TASK": -0.009, "LAK": -0.004}, {"member": "4.17% of the Mo sites (7.7×10²⁰ cm⁻³)", "note": "In TASK the undoped host has a valley further into the gap than the edge that is followed.", "HSE06": 0.002, "r²SCAN": -0.012, "TASK": -0.011, "LAK": -0.005}, {"member": "12.5% of the Mo sites (2.3×10²¹ cm⁻³)", "note": "In LAK it has a moment. In TASK the undoped host has a valley further into the gap than the edge that is followed.", "HSE06": -0.071, "r²SCAN": -0.022, "TASK": -0.025, "LAK": -0.015}], "agreement": {"margin": 0.01, "all methods": {"on_each_member's_sign": {"agree": 1, "disagree": 0, "too_close_to_tell": 2}, "on_each_pair's_order": {"agree": 1, "disagree": 0, "too_close_to_tell": 2}}, "TASK against r²SCAN": {"on_each_member's_sign": {"agree": 2, "disagree": 0, "too_close_to_tell": 1}, "on_each_pair's_order": {"agree": 1, "disagree": 0, "too_close_to_tell": 2}, "mean_difference": -0.002, "mean_absolute_difference_as_percent_of_the_mean_size": 20.5, "mean_absolute_difference_in_changes_between_members_as_percent_of_their_mean_size": 29.4}, "LAK against r²SCAN": {"on_each_member's_sign": {"agree": 1, "disagree": 0, "too_close_to_tell": 2}, "on_each_pair's_order": {"agree": 1, "disagree": 0, "too_close_to_tell": 2}, "mean_difference": 0.005, "mean_absolute_difference_as_percent_of_the_mean_size": 38.5, "mean_absolute_difference_in_changes_between_members_as_percent_of_their_mean_size": 35.3}, "HSE06 against r²SCAN": {"on_each_member's_sign": {"agree": 1, "disagree": 0, "too_close_to_tell": 1}, "on_each_pair's_order": {"agree": 0, "disagree": 0, "too_close_to_tell": 1}, "mean_difference": -0.0175, "mean_absolute_difference_as_percent_of_the_mean_size": 185.3, "mean_absolute_difference_in_changes_between_members_as_percent_of_their_mean_size": null}}}, {"quantity": "the change in the gap once the lattice is free, in eV", "methods_and_checks": ["Plane-wave PAW calculations in VASP 6.6.1 (our patched build) of ordered supercells with the undoped lattice, on r²SCAN's structures (with rVV10 in a layered host), with no spin–orbit coupling. Our own script unfolds their bands onto the host's. None of these functionals has the carriers' dynamical screening, which narrows a real doped crystal's gap, and only the hybrid has part of their exchange. The gap's narrowing by carriers missed our check: for Si in β-Ga₂O₃ and Zn in GaAs, HSE06 gave only about 12% of that inferred from measurements, and the meta-GGAs about 5%. It missed our check on the differences between one host's dopants. The array's shape matters. For 147 dopants in two shapes of cell, scaled to one concentration, r²SCAN's change of gap differed by a median of 0.012 eV (28% of it), and for one in ten by over 0.04 eV, or more than its own size. The edges are the host's own, at Γ and at 0.53 of the way from Γ to K, and each is the mean of any states that the dopant splits, at one k-point of the cell. Its own states, a split-off one or another valley may lie further into the gap. To that is added the undoped host's change of gap, in r²SCAN+rVV10, under the strain that would free the doped cell."], "members": [{"member": "3.12% of the Mo sites (5.8×10²⁰ cm⁻³)", "note": "In LAK it has a moment. In TASK the undoped host has a valley further into the gap than the edge that is followed. In TASK and LAK it mixes so much with the band that its mass is rough.", "r²SCAN": -0.013, "TASK": -0.017, "LAK": -0.013}, {"member": "4.17% of the Mo sites (7.7×10²⁰ cm⁻³)", "note": "In TASK the undoped host has a valley further into the gap than the edge that is followed.", "HSE06": -0.009, "r²SCAN": -0.023, "TASK": -0.022, "LAK": -0.017}, {"member": "12.5% of the Mo sites (2.3×10²¹ cm⁻³)", "note": "In LAK it has a moment. In TASK the undoped host has a valley further into the gap than the edge that is followed.", "HSE06": -0.101, "r²SCAN": -0.052, "TASK": -0.055, "LAK": -0.045}], "agreement": {"margin": 0.01, "all methods": {"on_each_member's_sign": {"agree": 2, "disagree": 0, "too_close_to_tell": 1}, "on_each_pair's_order": {"agree": 2, "disagree": 0, "too_close_to_tell": 1}}, "TASK against r²SCAN": {"on_each_member's_sign": {"agree": 3, "disagree": 0}, "on_each_pair's_order": {"agree": 2, "disagree": 0, "too_close_to_tell": 1}, "mean_difference": -0.002, "mean_absolute_difference_as_percent_of_the_mean_size": 9.1, "mean_absolute_difference_in_changes_between_members_as_percent_of_their_mean_size": 12.8}, "LAK against r²SCAN": {"on_each_member's_sign": {"agree": 3, "disagree": 0}, "on_each_pair's_order": {"agree": 2, "disagree": 0, "too_close_to_tell": 1}, "mean_difference": 0.00433, "mean_absolute_difference_as_percent_of_the_mean_size": 14.8, "mean_absolute_difference_in_changes_between_members_as_percent_of_their_mean_size": 17.9}, "HSE06 against r²SCAN": {"on_each_member's_sign": {"agree": 1, "disagree": 0, "too_close_to_tell": 1}, "on_each_pair's_order": {"agree": 1, "disagree": 0}, "mean_difference": -0.0175, "mean_absolute_difference_as_percent_of_the_mean_size": 84.0, "mean_absolute_difference_in_changes_between_members_as_percent_of_their_mean_size": 217.2}}}, {"quantity": "the electrons' optical mass, in free electron masses", "methods_and_checks": ["Plane-wave PAW calculations in VASP 6.6.1 (our patched build) of ordered supercells with the undoped lattice, on r²SCAN's structures (with rVV10 in a layered host), with no spin–orbit coupling. Our own script unfolds their bands onto the host's. The masses missed our check against measured plasma energies: for 10 pairs of host and dopant, HSE06's median error was 32%, and the meta-GGAs' 19 to 34%. In HSE06, Mo in In₂O₃ got no mass, and counts as a miss. P in Ge was within 1%, Sn in In₂O₃ about 10% too light, C in GaAs 45% too heavy, and Nb in SrTiO₃ 65% too light. Two labs' masses for Al in ZnO themselves differ by a factor of 1.8. Between two shapes of cell, for 120 donors and acceptors in r²SCAN, the dopant's effect on the Fermi level differed by a median of 0.006 eV (2% of its depth), and for one in ten by over 0.04 eV (9%). Its effect on the mass differed by under 4% of the mass for nine in ten."], "members": [{"member": "3.12% of the Mo sites (5.8×10²⁰ cm⁻³)", "note": "In LAK it has a moment. In TASK the undoped host has a valley further into the gap than the edge that is followed. In TASK and LAK it mixes so much with the band that its mass is rough.", "TASK": 0.778, "LAK": 0.756}, {"member": "4.17% of the Mo sites (7.7×10²⁰ cm⁻³)", "note": "In TASK the undoped host has a valley further into the gap than the edge that is followed.", "HSE06": 0.665, "r²SCAN": 0.699, "TASK": 0.722, "LAK": 0.721}, {"member": "12.5% of the Mo sites (2.3×10²¹ cm⁻³)", "note": "In LAK it has a moment. In TASK the undoped host has a valley further into the gap than the edge that is followed.", "HSE06": 0.696, "r²SCAN": 0.735, "TASK": 0.778, "LAK": 0.825}], "agreement": {"margin": 0.06, "all methods": {"on_each_member's_sign": {"agree": 3, "disagree": 0}, "on_each_pair's_order": {"agree": 0, "disagree": 0, "too_close_to_tell": 3}}, "LAK against TASK": {"on_each_member's_sign": {"agree": 3, "disagree": 0}, "on_each_pair's_order": {"agree": 0, "disagree": 0, "too_close_to_tell": 3}, "mean_difference": 0.008, "mean_absolute_difference_as_percent_of_the_mean_size": 3.1, "mean_absolute_difference_in_changes_between_members_as_percent_of_their_mean_size": null}, "HSE06 against TASK": {"on_each_member's_sign": {"agree": 2, "disagree": 0}, "on_each_pair's_order": {"agree": 0, "disagree": 0, "too_close_to_tell": 1}, "mean_difference": -0.0695, "mean_absolute_difference_as_percent_of_the_mean_size": 9.3, "mean_absolute_difference_in_changes_between_members_as_percent_of_their_mean_size": null}, "r²SCAN against TASK": {"on_each_member's_sign": {"agree": 2, "disagree": 0}, "on_each_pair's_order": {"agree": 0, "disagree": 0, "too_close_to_tell": 1}, "mean_difference": -0.033, "mean_absolute_difference_as_percent_of_the_mean_size": 4.4, "mean_absolute_difference_in_changes_between_members_as_percent_of_their_mean_size": null}}}, {"quantity": "the electrons' optical mass over that of the undoped host's rigid bands with as many, less one, in %", "methods_and_checks": ["Plane-wave PAW calculations in VASP 6.6.1 (our patched build) of ordered supercells with the undoped lattice, on r²SCAN's structures (with rVV10 in a layered host), with no spin–orbit coupling. Our own script unfolds their bands onto the host's. Between two shapes of cell, for 120 donors and acceptors in r²SCAN, the dopant's effect on the Fermi level differed by a median of 0.006 eV (2% of its depth), and for one in ten by over 0.04 eV (9%). Its effect on the mass differed by under 4% of the mass for nine in ten."], "members": [{"member": "3.12% of the Mo sites (5.8×10²⁰ cm⁻³)", "note": "In LAK it has a moment. In TASK the undoped host has a valley further into the gap than the edge that is followed. In TASK and LAK it mixes so much with the band that its mass is rough.", "TASK": 6.0, "LAK": 6.0}, {"member": "4.17% of the Mo sites (7.7×10²⁰ cm⁻³)", "note": "In TASK the undoped host has a valley further into the gap than the edge that is followed.", "HSE06": 1.0, "r²SCAN": -1.0, "TASK": -3.0, "LAK": -1.0}, {"member": "12.5% of the Mo sites (2.3×10²¹ cm⁻³)", "note": "In LAK it has a moment. In TASK the undoped host has a valley further into the gap than the edge that is followed.", "HSE06": -8.0, "r²SCAN": -9.0, "TASK": -11.0, "LAK": -2.0}], "agreement": {"margin": 8.0, "all methods": {"on_each_member's_sign": {"agree": 0, "disagree": 0, "too_close_to_tell": 3}, "on_each_pair's_order": {"agree": 0, "disagree": 0, "too_close_to_tell": 3}}, "LAK against TASK": {"on_each_member's_sign": {"agree": 0, "disagree": 0, "too_close_to_tell": 3}, "on_each_pair's_order": {"agree": 0, "disagree": 0, "too_close_to_tell": 3}, "mean_difference": 3.67, "mean_absolute_difference_as_percent_of_the_mean_size": null, "mean_absolute_difference_in_changes_between_members_as_percent_of_their_mean_size": 52.9}, "HSE06 against TASK": {"on_each_member's_sign": {"agree": 0, "disagree": 0, "too_close_to_tell": 2}, "on_each_pair's_order": {"agree": 0, "disagree": 0, "too_close_to_tell": 1}, "mean_difference": 3.5, "mean_absolute_difference_as_percent_of_the_mean_size": null, "mean_absolute_difference_in_changes_between_members_as_percent_of_their_mean_size": null}, "r²SCAN against TASK": {"on_each_member's_sign": {"agree": 1, "disagree": 0, "too_close_to_tell": 1}, "on_each_pair's_order": {"agree": 0, "disagree": 0, "too_close_to_tell": 1}, "mean_difference": 2.0, "mean_absolute_difference_as_percent_of_the_mean_size": null, "mean_absolute_difference_in_changes_between_members_as_percent_of_their_mean_size": null}}}, {"quantity": "the lattice's mean linear strain over the dopants' density, in Å³", "methods_and_checks": ["r²SCAN+rVV10 in VASP 6.6.1 (our patched build): the stress of an ordered supercell, relaxed at the undoped lattice, over the host's stiffness. Against measured lattices, for 17 dopants in Si, Ge, diamond, GaAs, GaSb and two oxides, the median error in the strain over the dopants' density was 0.25 Å³, or 9%, with every sign right, which passed our check. In those oxides, Nb's in SrTiO₃ was 1% too large, and Sn's in In₂O₃ 37% too small. It has no layered host. "], "members": [{"member": "3.12% of the Mo sites (5.8×10²⁰ cm⁻³)", "note": "In LAK it has a moment. In TASK the undoped host has a valley further into the gap than the edge that is followed. In TASK and LAK it mixes so much with the band that its mass is rough.", "r²SCAN+rVV10": -0.7}, {"member": "4.17% of the Mo sites (7.7×10²⁰ cm⁻³)", "note": "In TASK the undoped host has a valley further into the gap than the edge that is followed.", "r²SCAN+rVV10": -0.82}, {"member": "12.5% of the Mo sites (2.3×10²¹ cm⁻³)", "note": "In LAK it has a moment. In TASK the undoped host has a valley further into the gap than the edge that is followed.", "r²SCAN+rVV10": -0.45}]}, {"quantity": "the strain across c over the dopants' density, in Å³", "methods_and_checks": ["r²SCAN+rVV10 in VASP 6.6.1 (our patched build): the stress of an ordered supercell, relaxed at the undoped lattice, over the host's stiffness. Against measured lattices, for 17 dopants in Si, Ge, diamond, GaAs, GaSb and two oxides, the median error in the strain over the dopants' density was 0.25 Å³, or 9%, with every sign right, which passed our check. In those oxides, Nb's in SrTiO₃ was 1% too large, and Sn's in In₂O₃ 37% too small. It has no layered host. "], "members": [{"member": "3.12% of the Mo sites (5.8×10²⁰ cm⁻³)", "note": "In LAK it has a moment. In TASK the undoped host has a valley further into the gap than the edge that is followed. In TASK and LAK it mixes so much with the band that its mass is rough.", "r²SCAN+rVV10": 0.27}, {"member": "4.17% of the Mo sites (7.7×10²⁰ cm⁻³)", "note": "In TASK the undoped host has a valley further into the gap than the edge that is followed.", "r²SCAN+rVV10": 0.13}, {"member": "12.5% of the Mo sites (2.3×10²¹ cm⁻³)", "note": "In LAK it has a moment. In TASK the undoped host has a valley further into the gap than the edge that is followed.", "r²SCAN+rVV10": 0.47}]}, {"quantity": "the strain along c over the dopants' density, in Å³", "methods_and_checks": ["r²SCAN+rVV10 in VASP 6.6.1 (our patched build): the stress of an ordered supercell, relaxed at the undoped lattice, over the host's stiffness. Against measured lattices, for 17 dopants in Si, Ge, diamond, GaAs, GaSb and two oxides, the median error in the strain over the dopants' density was 0.25 Å³, or 9%, with every sign right, which passed our check. In those oxides, Nb's in SrTiO₃ was 1% too large, and Sn's in In₂O₃ 37% too small. It has no layered host. "], "members": [{"member": "3.12% of the Mo sites (5.8×10²⁰ cm⁻³)", "note": "In LAK it has a moment. In TASK the undoped host has a valley further into the gap than the edge that is followed. In TASK and LAK it mixes so much with the band that its mass is rough.", "r²SCAN+rVV10": -2.66}, {"member": "4.17% of the Mo sites (7.7×10²⁰ cm⁻³)", "note": "In TASK the undoped host has a valley further into the gap than the edge that is followed.", "r²SCAN+rVV10": -2.71}, {"member": "12.5% of the Mo sites (2.3×10²¹ cm⁻³)", "note": "In LAK it has a moment. In TASK the undoped host has a valley further into the gap than the edge that is followed.", "r²SCAN+rVV10": -2.28}]}]}